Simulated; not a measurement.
{"formula": "La6AlSi2", "space_group": "Immm", "property": "optical response and colour of a metal", "method": {"name": "r²SCAN", "program": "dft", "known_error": "In our tests on 21 metals, its reflectance near 633 nm missed the measured one by 4 percentage points in the median, but by 19 to 28 in copper, TiN and AuAl₂, and in an earlier test by 38 in VN."}, "notes": ["The spectrum is that of independent particles, without local fields or spin–orbit coupling. The free electrons' damping isn't calculated, but taken as 0.1 eV. The transitions between bands are smeared by 0.1 eV, and their lifetimes, which would smooth peaks and dips, are left out.", "A reflectance is a flat surface's at normal incidence, and the colour is that of its mirror reflection in daylight. They and ε are means over polarisations. The film is free-standing and has that mean ε, and the sunlight is AM1.5G. The sphere is far smaller than the wavelength, and a value for a range is a mean over photon energy.", "r²SCAN misplaces the f levels of La, so the transitions from or to them are unreliable.", "The lowest plasmon is taken as the first energy at which ε₁ rises through zero with an ε₂ under 2, or under 5 if that zero is sharp. The strongest peak of energy loss can lie far higher. Over 8 eV ε₁ often grazes zero, so the plasmon can be many eV wide, and another zero could have counted. Its energy hasn't been tested against measurement."], "structure": {"cell": {"a": 9.986, "b": 10.416, "c": 10.643}, "sites": [["La", "8l", 0, 0.2012, 0.2436], ["La", "8m", 0.2892, 0, 0.3223], ["La", "8n", 0.268, 0.1792, 0], ["Al", "2a", 0, 0, 0], ["Al", "2c", 0.5, 0.5, 0], ["Si", "4g", 0, 0.3777, 0], ["Si", "4j", 0.5, 0, 0.1112]], "relaxed_in": "r²SCAN", "starting_structure": "a calculated one from the Alexandria database"}, "values": {"unscreened_plasma_energy_of_free_electrons_eV": 1.56, "least_unscreened_plasma_energy_over_polarisations_eV": 1.26, "polarisation_of_plasmon_and_onset": "along b", "lowest_plasmon_eV": 12.1, "interband_onset_eV": null, "reflectance_percent": {"450 nm": 55, "550 nm": 57, "633 nm": 57, "650 nm": 57}, "permittivity_at_633_nm": {"ε1": -2.3, "ε2": 22}, "interband_ε2": {"0.5 eV": 63, "0.75 eV": 45, "1 eV": 38, "1.25 eV": 36, "1.5 eV": 27, "2 eV": 21, "3 eV": 11, "5 eV": 6.1}, "plasmonic_quality_−ε1/ε2_at_633_nm": 0.11, "colour_CIELAB": {"L*": 80, "a*": -1, "b*": 2, "C*": 2}, "sunlight_absorbed_by_an_opaque_piece_percent": 41, "daylight_through_a_10_nm_film_percent": 23, "width_of_hyperbolic_range_eV": 0.0, "absorption_of_a_small_sphere_in_water_um2_per_um3": {"400 to 700 nm": 18, "700 to 1350 nm": 4.7}, "mean_interband_ε2_from_800_to_2500_nm": 40}, "ground_state": {"method": "r²SCAN", "program": "dft", "energy_above_hull_meV_per_atom": 20, "magnetic_order": "none"}, "notes_on_the_results": {"notes": ["The free electrons' plasma energy is 1.56 eV (1.3 along a, 1.8 along b and 1.6 along c). The plasmon is given for light polarised along b, where the crystal conducts best. That polarisation's ε₁ first rises through zero at 0.37 eV, but with an ε₂ of 66 that is too damped to count as a plasmon. The lowest zero that is sharp, or has little loss, is the plasmon at 12.10 eV.", "For light polarised along b, the ε₂ of the transitions between bands is already over 1 at 0.3 eV, the lowest energy that is looked at, so no onset is given. A clear window, in which it stays under 1 just above the plasmon, is looked for only where the plasmon lies under 5 eV.", "At 633 nm, depending on the polarisation, it reflects 59% along a, 57% along b and 56% along c, a contrast of 3 points.", "The absorption of a small sphere of it in water has no strong, clear peak between 0.5 and 5 eV, but rises to 80 μm² per μm³ by 5 eV. The sphere's plasmon needs ε₁ near −3.5 and a small ε₂.", "From 1.28 eV to 1.75 eV, ε₁ is negative for one polarisation and positive for another, and that is the widest of several such stretches. But to count as hyperbolic it has to be larger in size than ε₂ in both, and no such range is 0.05 eV wide. Within that stretch it comes nearest at 1.51 eV, where ε is 4.2 + 25i along a, −4.2 + 26i along b and −4.2 + 28i along c."]}, "run_times": {"this_property": ["r²SCAN single point with independent-particle optics (18 atoms, 108 k-points, 371 bands, k·p interpolation between the k-points): 2.0 min on 16 vCPUs (AMD EPYC)."]}}